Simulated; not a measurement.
{"material": "amorphous Zr₀.₈La₀.₂O₁.₉ on 4H-SiC", "family": "amorphous insulators on GaN and silicon carbide", "design": {"channel": "4H-SiC", "host": "Zr", "guest": "La", "share": 0.2, "nitrogen": 0}, "what": "one cell of amorphous Zr₀.₈La₀.₂O₁.₉", "formula": "La6Zr24O57", "method": "Quenched from the melt with the learned potential PET-MAD, which also gave the vibrations, and relaxed with its cell in r²SCAN (our DFT code). The gap with vibrations is from one snapshot, so its difference from the gap at rest is noisy. A gap is at Γ. It passes over one filled level for every 20 anions, and up to as many empty ones that are spread over fewer than ten atoms. The optical permittivity is from r²SCAN in VASP.", "check_against_measurements": {"summary": "Barriers for holes were compared with 18 photoemission values from three groups, mostly of simple oxides on GaN. A change of insulator within one group's values was 0.63 eV off, against 1.03 eV for predicting no change, but among the metal oxides alone it was hardly better than predicting no change. Barriers for electrons failed the same check (1.6 eV off, no better than no change), and oxynitrides, the interface's own dipole and the other properties are unchecked.", "properties": {"barrier for holes": {"bar": "missed, with an error in a change of 0.63 eV, where 0.5 was allowed and predicting no change gives 1.03", "least_change_taken_as_resolved": "0.65 eV"}}, "failed": {"barrier for electrons": "an error in a change of 1.63 eV, against a bar of 0.50 and 1.60 for predicting no change"}}, "known_limit": "Against 12 measured cases on GaN and SiC, ten of this method's conduction edges were within about 0.8 eV, as often high as low. MgO's was about 3 eV too low, and that of an oxide of Al and Ti 1.5 eV too high. So a change in the barrier for electrons between insulators was no better than predicting none.", "caveats": ["By our own rule, a cell is partly crystallised if its cations' strongest Bragg peak is over half a perfect crystal's. Glassy ones have 0.15 to 0.4 of it, and some lie between.", "The hybrid's gaps of these glasses can miss those of real films by about 2 eV either way. Silica's is 9.9 eV against a measured 8.9 (Afanas'ev and Stesmans, 2000), and MgO's barriers on GaN are 2.3 eV for holes and 0.1 for electrons, against a measured 1.2 and 2.8 (Supardan and colleagues, 2019)."], "quench_ps": 13.8, "partly_crystallised": false, "density_g_cm3": 5.352, "optical_permittivity_zz": 4.353, "gap_ev": {"r2scan": 4.248, "hse06": 5.34, "dielectric_dependent_pbe0": 5.916, "dielectric_dependent_pbe0_with_vibrations": 5.631}, "cations": {"La": {"anions_around": 7.833, "median_bond_angstrom": 2.526}, "Zr": {"anions_around": 6.333, "median_bond_angstrom": 2.129}}, "largest_force_left_ev_angstrom": 0.031, "structure_from_learned_potential": {"lattice_angstrom": [[10.729, 0.0, 0.0], [0.0, 10.729, 0.0], [0.0, 0.0, 10.729]], "sites_fractional": [["La", 0.3957, 0.0672, 0.875], ["O", 0.8762, 0.1206, 0.3903], ["O", 0.5269, 0.7028, 0.1838], ["Zr", 0.2138, 0.6713, 0.2825], ["O", 0.4122, 0.0162, 0.4919], ["O", 0.5398, 0.9721, 0.275], ["O", 0.2724, 0.8476, 0.3551], ["O", 0.1791, 0.3092, 0.0134], ["Zr", 0.8559, 0.2228, 0.7642], ["O", 0.5671, 0.7049, 0.4469], ["O", 0.1001, 0.6859, 0.4416], ["Zr", 0.4541, 0.5719, 0.0611], ["Zr", 0.6641, 0.6136, 0.3042], ["O", 0.3901, 0.2134, 0.2853], ["Zr", 0.5374, 0.1486, 0.5754], ["O", 0.2857, 0.6927, 0.0917], ["O", 0.5621, 0.4676, 0.4044], ["Zr", 0.679, 0.1276, 0.0113], ["Zr", 0.7557, 0.4284, 0.9769], ["O", 0.3335, 0.4922, 0.6738], ["Zr", 0.0536, 0.9342, 0.7819], ["La", 0.0002, 0.9938, 0.2515], ["O", 0.1038, 0.535, 0.8058], ["O", 0.8414, 0.2491, 0.975], ["O", 0.0496, 0.0166, 0.968], ["Zr", 0.0271, 0.1993, 0.0053], ["O", 0.5496, 0.9935, 0.0117], ["O", 0.2499, 0.9053, 0.8612], ["O", 0.9303, 0.0563, 0.6751], ["La", 0.9088, 0.69, 0.0713], ["O", 0.6394, 0.8059, 0.6849], ["O", 0.5877, 0.5135, 0.9278], ["La", 0.729, 0.409, 0.5619], ["O", 0.0797, 0.3484, 0.4371], ["O", 0.4712, 0.7192, 0.9097], ["Zr", 0.6244, 0.8574, 0.1312], ["O", 0.1714, 0.1024, 0.3758], ["Zr", 0.6379, 0.6862, 0.8326], ["O", 0.8192, 0.5205, 0.3731], ["O", 0.3686, 0.7451, 0.5955], ["O", 0.5753, 0.554, 0.6863], ["Zr", 0.1989, 0.3746, 0.8371], ["Zr", 0.022, 0.144, 0.5148], ["O", 0.0268, 0.198, 0.1852], ["O", 0.0103, 0.9356, 0.4568], ["Zr", 0.7004, 0.0819, 0.327], ["O", 0.7087, 0.1635, 0.6482], ["O", 0.5651, 0.2508, 0.9218], ["Zr", 0.002, 0.5183, 0.4273], ["O", 0.7133, 0.7818, 0.983], ["O", 0.1099, 0.7736, 0.6802], ["O", 0.6126, 0.2243, 0.4132], ["O", 0.0447, 0.2563, 0.8161], ["O", 0.7634, 0.758, 0.2349], ["O", 0.7485, 0.3758, 0.7845], ["O", 0.3195, 0.558, 0.3854], ["O", 0.6338, 0.4822, 0.157], ["Zr", 0.9627, 0.6506, 0.7497], ["La", 0.2841, 0.679, 0.7948], ["O", 0.8929, 0.4839, 0.0724], ["O", 0.3495, 0.4843, 0.9115], ["Zr", 0.1645, 0.8616, 0.5158], ["Zr", 0.1927, 0.8517, 0.0375], ["O", 0.2703, 0.996, 0.1302], ["O", 0.0886, 0.5331, 0.2527], ["Zr", 0.7493, 0.9673, 0.6902], ["Zr", 0.3453, 0.0297, 0.306], ["O", 0.0565, 0.7652, 0.9185], ["O", 0.3404, 0.2597, 0.7878], ["Zr", 0.5154, 0.858, 0.5429], ["O", 0.5235, 0.0096, 0.7089], ["O", 0.9165, 0.559, 0.5995], ["O", 0.6568, 0.2203, 0.1802], ["O", 0.8838, 0.8342, 0.7456], ["O", 0.8178, 0.597, 0.8655], ["Zr", 0.4893, 0.3986, 0.7942], ["O", 0.0742, 0.7992, 0.1787], ["O", 0.5168, 0.3261, 0.6202], ["O", 0.7677, 0.0045, 0.1578], ["Zr", 0.4337, 0.5628, 0.5311], ["Zr", 0.5327, 0.3393, 0.2616], ["La", 0.1955, 0.3259, 0.2523], ["O", 0.3908, 0.4342, 0.1705], ["O", 0.668, 0.9802, 0.5008], ["O", 0.1561, 0.0155, 0.638], ["O", 0.9147, 0.2849, 0.5952], ["O", 0.7675, 0.0573, 0.8551]]}, "structure_after_r2scan": {"lattice_angstrom": [[10.43, 0.254, -0.032], [0.254, 10.703, 0.085], [-0.032, 0.085, 10.944]], "sites_fractional": [["La", 0.3933, 0.0759, 0.8894], ["O", 0.8617, 0.1419, 0.396], ["O", 0.5184, 0.702, 0.1842], ["Zr", 0.2184, 0.68, 0.2842], ["O", 0.4101, 0.0255, 0.4924], ["O", 0.5355, 0.961, 0.2831], ["O", 0.2707, 0.855, 0.3558], ["O", 0.2393, 0.2446, 0.9478], ["Zr", 0.8483, 0.2217, 0.7695], ["O", 0.5635, 0.6919, 0.4558], ["O", 0.1003, 0.7016, 0.4416], ["Zr", 0.4528, 0.5698, 0.0592], ["Zr", 0.6525, 0.6095, 0.306], ["O", 0.3779, 0.2128, 0.2672], ["Zr", 0.5035, 0.1658, 0.5941], ["O", 0.2797, 0.6864, 0.0948], ["O", 0.5582, 0.4582, 0.3877], ["Zr", 0.6921, 0.1258, 0.024], ["Zr", 0.7634, 0.4239, 0.988], ["O", 0.2993, 0.4802, 0.6518], ["Zr", 0.048, 0.9252, 0.7853], ["La", 0.0057, 0.0122, 0.2476], ["O", 0.1146, 0.5355, 0.8208], ["O", 0.8515, 0.2435, 0.9722], ["O", 0.045, 0.0187, 0.9581], ["Zr", 0.0594, 0.1994, 0.985], ["O", 0.5524, 0.0024, 0.0245], ["O", 0.2523, 0.9054, 0.8615], ["O", 0.9207, 0.0494, 0.6845], ["La", 0.9217, 0.6805, 0.0839], ["O", 0.6317, 0.803, 0.6913], ["O", 0.5958, 0.5204, 0.9314], ["La", 0.7493, 0.3493, 0.5048], ["O", 0.0731, 0.3751, 0.4405], ["O", 0.4686, 0.7276, 0.9267], ["Zr", 0.6235, 0.8526, 0.1348], ["O", 0.166, 0.1191, 0.3789], ["Zr", 0.6394, 0.691, 0.8442], ["O", 0.8156, 0.5189, 0.3733], ["O", 0.3553, 0.7623, 0.5905], ["O", 0.5232, 0.5815, 0.7142], ["Zr", 0.2188, 0.3763, 0.7969], ["Zr", 0.0257, 0.1255, 0.5219], ["O", 0.0463, 0.2119, 0.1619], ["O", 0.0113, 0.9466, 0.4527], ["Zr", 0.6921, 0.07, 0.3404], ["O", 0.6919, 0.1699, 0.6456], ["O", 0.5758, 0.2616, 0.9456], ["Zr", 0.9967, 0.5438, 0.4351], ["O", 0.7175, 0.7831, 0.9895], ["O", 0.1069, 0.7685, 0.6831], ["O", 0.5842, 0.2113, 0.4172], ["O", 0.038, 0.2838, 0.8133], ["O", 0.7609, 0.7458, 0.236], ["O", 0.7308, 0.375, 0.7846], ["O", 0.3185, 0.5595, 0.3908], ["O", 0.6292, 0.4768, 0.1534], ["Zr", 0.9635, 0.645, 0.7575], ["La", 0.3008, 0.6755, 0.7862], ["O", 0.9039, 0.4712, 0.0824], ["O", 0.362, 0.4697, 0.8943], ["Zr", 0.1727, 0.8539, 0.5226], ["Zr", 0.1947, 0.8511, 0.0335], ["O", 0.2653, 0.9929, 0.1327], ["O", 0.0796, 0.5586, 0.2537], ["Zr", 0.7361, 0.9679, 0.6957], ["Zr", 0.3435, 0.032, 0.3046], ["O", 0.0561, 0.7675, 0.9224], ["O", 0.3896, 0.2462, 0.7401], ["Zr", 0.5155, 0.8572, 0.5434], ["O", 0.5213, 0.0124, 0.7075], ["O", 0.9211, 0.5648, 0.6059], ["O", 0.6623, 0.2156, 0.1927], ["O", 0.8741, 0.8284, 0.7559], ["O", 0.8231, 0.5881, 0.8754], ["Zr", 0.5257, 0.3971, 0.7931], ["O", 0.0718, 0.8149, 0.176], ["O", 0.5345, 0.369, 0.6016], ["O", 0.7713, 0.9963, 0.1729], ["Zr", 0.4406, 0.5408, 0.5342], ["Zr", 0.5222, 0.3343, 0.2528], ["La", 0.1804, 0.341, 0.2634], ["O", 0.3761, 0.4398, 0.166], ["O", 0.6797, 0.9636, 0.5049], ["O", 0.1531, 0.0114, 0.6375], ["O", 0.9253, 0.2705, 0.6047], ["O", 0.7542, 0.0634, 0.8561]]}, "run_times": ["r²SCAN and HSE06 on the channel's crystal in our DFT code (8 atoms): 8 s on 16 vCPUs (Intel Xeon).", "melt, quench and vibrations of the glass with PET-MAD, 6 runs (87 atoms): 1,608 to 2,473 s each on 4 vCPUs (AMD EPYC).", "r²SCAN relaxation of the glass in our DFT code, 6 runs (87 atoms): 138 to 310 s each on 16 vCPUs (AMD EPYC, Intel Xeon).", "levels of the glass in our DFT code, once with HSE06 and twice with dielectric-dependent PBE0, 6 runs (87 atoms): 218 to 367 s each on 16 vCPUs (AMD EPYC, Intel Xeon).", "melt and quench of the insulator on the channel with PET-MAD, 10 runs (267 atoms): 582 to 2,076 s each on 16 vCPUs (AMD EPYC, Intel Xeon).", "r²SCAN relaxation of the stack in our DFT code, 10 runs (363 atoms): 183 to 547 s each on 16 vCPUs (Intel Xeon)."]}